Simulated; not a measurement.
{"formula": "Ta2O5", "space_group": "Cm", "property": "point defect", "of": {"defect": "F on O's site", "site": ["O", "4b", 0.4255, 0.269, 0.3751]}, "method": {"name": "DD-RSH-CAM supercell at one k-point, with the atoms held where r²SCAN left them after a search in PBEsol, and corrected for its size", "program": "VASP 6.6.1, with our DFT code for the band gap and the permittivities, and pydefect 0.10.1 for the correction", "known_error": "Seventeen donors' levels were 0.19 eV from measured ones on average, but the six deeper than 0.1 eV were 0.4 off and the worst 1.7."}, "notes": ["Charges from +1 to −1 were calculated, in a supercell of 84 atoms whose images lie 10.0 Å apart. There, at one mean-value k-point, away from Γ, VASP relaxed twelve defect structures with PBEsol, and then, with r²SCAN, the best at each charge that the defect held. A relaxation stops, often at its first step in the second functional, once it is predicted to gain under 4 meV more in the first or 8 meV in the second, and that gain is counted. One that runs out of steps may have up to 50 meV left. The size correction (after Kumagai and Oba) uses a static permittivity of 22 to 33 by axis. Of three sites it is on the one that is lowest at a charge of +1, by 0.03 and 0.72 eV in PBEsol. Its other charges were started only there, and on another site its levels may differ. Of the eleven sites that O has, only three were calculated.", "The remaining notes are on the crystal's structure and ground state.", "In a wide-gap oxide of Ti, V, Nb, Ta, Mo or W, the gap in r²SCAN is typically 0 to 15% below the measured edge of absorption, by our tests."], "caution": "Some of these results are doubtful; see the notes after them.", "values": {"stable_charges": null, "transition_levels": null}, "structure": {"cell": {"a": 12.646, "b": 6.989, "c": 7.149, "beta": 121.84}, "sites": [["Ta", "2a", 0, 0, 0], ["Ta", "2a", 0.0483, 0, 0.5536], ["Ta", "2a", 0.4796, 0, 0.4523], ["Ta", "2a", 0.5438, 0, 0.0457], ["Ta", "4b", 0.2739, 0.2641, 0.0405], ["O", "2a", 0.0739, 0, 0.3191], ["O", "2a", 0.3158, 0, 0.161], ["O", "2a", 0.5091, 0, 0.7393], ["O", "2a", 0.5946, 0, 0.3662], ["O", "2a", 0.7285, 0, 0.1449], ["O", "2a", 0.8262, 0, 0.9457], ["O", "2a", 0.9562, 0, 0.7042], ["O", "4b", 0.1249, 0.208, 0.0603], ["O", "4b", 0.165, 0.1949, 0.737], ["O", "4b", 0.4238, 0.2005, 0.9943], ["O", "4b", 0.4255, 0.269, 0.3751]], "relaxed_in": "r²SCAN", "starting_structure": "a calculated one from the Materials Project"}, "ground_state": {"method": "r²SCAN", "program": "our DFT code", "energy_above_hull_meV_per_atom": 56, "magnetic_order": "none"}, "notes_on_the_results": {"notes": ["VASP then ran DD-RSH-CAM on two of the defect's structures and on the perfect cell, with the atoms held. Those are the states that were stable in r²SCAN or might become so, and the hybrid hasn't tested any other charge. The valence-band top is the perfect cell's highest level, moved by r²SCAN's step from its k-point to the true top, and the gap of 5.8 eV is DD-RSH-CAM's by our DFT code. These values leave out spin–orbit coupling, which narrows the ground state's gap by 0.04 eV. DD-RSH-CAM's share of exact exchange falls from 100% at short range to 21% at long range, which is the inverse of the crystal's electronic permittivity, and is half way between at 0.4 Å. Where a band edge is made of d levels whose shell isn't full, DD-RSH-CAM's gap can be far too wide: by 1 to 3 eV in the monoxides from MnO to NiO (Liu et al., 2020, J. Phys.: Condens. Matter 32, 015502). In our tests it is 0.7 eV too wide in TiO₂, whose shell is empty, and in LiCoO₂, whose cobalt has no moment, it is 6.5 eV where HSE06 gives 4.2.", "Its levels in DD-RSH-CAM aren't settled, since at a charge of 0 a carrier has a wide orbital, which in so small a cell gains up to 0.4 eV too much by exchange with itself.", "Counting from the valence-band top, the study from r²SCAN's energies, in HSE06's gap of 4.6 eV, has (+1/0) at 4.18 eV. That puts (+1/0) 0.46 eV below HSE06's conduction-band bottom. That study's energy at a charge of 0 isn't plain r²SCAN's, whose self-interaction tends to spread a carrier. The trapped electron's energy is taken from its orbital, as calculated in the same structure without that carrier. Not all of that study's levels are settled.", "These further numbers aren't settled. By DD-RSH-CAM's own states, at +1 and 0, (+1/0) lies 0.74 eV below the conduction-band bottom. The energy of so spread an electron depends on the cell. At its one k-point, the perfect crystal's lowest empty level lies 0.00 eV above the conduction-band bottom, and the electron gains up to 0.36 eV by exchange with itself.", "The remaining notes are on the crystal's structure and ground state.", "The crystal lies 56 meV per atom above another structure of this formula, one built by analogy with a form of Nb₂O₅, in space group C2/c.", "Another structure of this formula, one from the Materials Project in space group C2/m, lies 42 meV per atom below the crystal."]}, "run_times": {"this_property": ["Our DFT code, r²SCAN DFPT permittivity and Born charges with their ground state (21 atoms, 48 k-points, further k-points of its own for the field's response): 20 s on 16 vCPUs (AMD EPYC).", "Our DFT code, RPA@r²SCAN dielectric matrix at one q-point with its ground state (21 atoms, 4 k-points, 1,120 empty bands, 150 eV screening cutoff): 36 s on 16 vCPUs (AMD EPYC).", "Our DFT code, DD-RSH-CAM single point (21 atoms, 3×3×3 k-mesh): 98 s on 16 vCPUs (AMD EPYC).", "Our DFT code, DD-RSH-CAM's screened stand-in single point with band energies (21 atoms, 3×3×3 k-mesh, bands at 6 k-points): 2.8 min on 16 vCPUs (AMD EPYC).", "Our DFT code, r²SCAN single point (21 atoms, 48 k-points): 16 s on 4 vCPUs (AMD EPYC).", "Our DFT code, HSE06 single point with band energies (21 atoms, 3×3×3 k-mesh, bands at 6 k-points): 1.9 min on 16 vCPUs (AMD EPYC).", "Our DFT code, r²SCAN single point with band energies (21 atoms, 75 k-points, bands at 4 k-points): 26 s on 4 vCPUs (AMD EPYC).", "Our DFT code, r²SCAN DFPT Γ-point phonons, permittivity and Born charges with their ground state (21 atoms, 48 k-points, further k-points of its own for the field's response): 69 s on 16 vCPUs (AMD EPYC).", "pydefect, finite-size charge corrections, 20 runs: 2 to 8 s each on 4 vCPUs, summing to 59 s.", "Its runs, timed or not, include those on the perfect crystal, and the semilocal search for the defect's structures."]}}